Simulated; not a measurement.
{"formula": "Zn2Mn(AsO4)2", "space_group": "P-1", "property": "band gap and magnetic moments under pressure", "method": {"name": "r²SCAN+U (U = 1.7 eV on Mn), from cells of slightly less and more volume with the shape and atoms relaxed, at 0 K", "program": "dft", "known_error": "In our tests of r²SCAN on nine mostly stiff crystals without moments, the gap's dE/d ln V was on average 1.0 eV from the measured one and its dE/dP 7 meV per GPa, though a soft crystal's error per GPa can be many times that, and those tests say nothing of a magnet's slopes."}, "notes": ["The remaining notes are on the crystal's structure and ground state.", "In our tests on oxides of divalent Mn or Ni, the gap in r²SCAN with a U was mostly too narrow, by up to 1.8 eV.", "r²SCAN+U can choose the wrong magnetic order, or give one to a crystal that really has none."], "structure": {"cell": {"a": 5.291, "b": 5.272, "c": 6.626, "alpha": 73.4, "beta": 87.52, "gamma": 66.02}, "sites": [["Zn", "2i", 0.2846, 0.233, 0.3101], ["Mn", "1a", 0, 0, 0], ["As", "2i", 0.3515, 0.3843, 0.7772], ["O", "2i", 0.1079, 0.723, 0.6786], ["O", "2i", 0.2451, 0.217, 0.0009], ["O", "2i", 0.3378, 0.607, 0.1781], ["O", "2i", 0.3999, 0.1733, 0.6149]], "relaxed_in": "r²SCAN+U (U = 1.7 eV on Mn)", "starting_structure": "a calculated one from the Open Quantum Materials Database"}, "values": {"gap_slope_with_pressure_meV_per_GPa": -23.8, "gap_slope_with_log_volume_eV": 1.84, "least_direct_gap_slope_with_log_volume_eV": 1.84, "log_moment_slope_with_log_volume": 0.02, "hydrostatic_bulk_modulus_GPa": 77.2}, "ground_state": {"method": "r²SCAN+U", "program": "dft", "energy_above_hull_meV_per_atom": 9, "band_gap_eV": 1.97, "magnetic_order": "antiferromagnetic"}, "notes_on_the_results": {"notes": ["With 2% less and more volume (steps of 0.02 in ln V), and the shape and atoms relaxed, in the same magnetic order, the pressure changes by +1.59 and −1.49 GPa, which is a bulk modulus of 77.2 GPa. Each 1% of volume changes a by 0.22%, b by 0.37% and c by 0.35%, and the angles too.", "The r²SCAN+U gap changes by −39 meV when squeezed and by +35 meV when stretched, so dE/d ln V is 1.84 eV and dE/dP is −23.8 meV per GPa.", "The gap stays direct, so the least direct gap has nearly the same slope.", "The integral of the spin density's size, which is 0.38 μB per atom, changes by −0.04% when squeezed and by +0.04% when stretched, so d ln m/d ln V is 0.02."]}, "run_times": {"this_property": ["r²SCAN+U relaxation in a fixed cell, 11 runs (26 atoms, 140 k-points, spin-polarised): from 42 s (2 steps) to 74 s (5 steps) on 16 vCPUs (AMD EPYC), summing to 11 min.", "r²SCAN+U single point with band energies, 3 runs (26 atoms, 140 k-points, bands at 73 k-points, spin-polarised): 42 to 60 s each on 16 vCPUs (AMD EPYC), summing to 2.4 min.", "Together these used 3.5 vCPU-hours."]}}